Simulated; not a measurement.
{"formula": "TeSe4", "space_group": "Cc", "property": "electric field gradients and quadrupole couplings", "method": {"name": "r²SCAN+rVV10", "program": "dft", "known_error": "In our tests on 74 crystals, 83 quadrupole couplings of various elements lay typically 10% from the measured ones, and within 25% four times in five, though small ones can be far off."}, "notes": ["The gradients are for atoms at rest. Vzz is the tensor's principal value of largest size. A site's number counts its element's sites in the structure's order.", "Spin–orbit coupling is left out, which can move the gradients at and beside Te. In our tests it moved some heavy elements' by next to nothing, and Bi's in Bi₂Se₃ by over half.", "The remaining notes are on the crystal's structure and ground state.", "Without spin–orbit coupling, a narrow gap in r²SCAN+rVV10 of a compound of Sb, Te, Hg or Tl can be too wide as well as too narrow."], "caution": "Some of these results are doubtful; see the notes after them.", "structure": {"cell": {"a": 14.878, "b": 4.822, "c": 10.174, "beta": 118.16}, "sites": [["Te", "4a", 0, 0.2116, 0], ["Se", "4a", 0.0762, 0.4433, 0.7494], ["Se", "4a", 0.1505, 0.1501, 0.6499], ["Se", "4a", 0.3561, 0.4734, 0.5494], ["Se", "4a", 0.3942, 0.305, 0.7836]], "relaxed_in": "r²SCAN+rVV10", "starting_structure": "a calculated one from the Alexandria database"}, "values": {"sites": {"Te": {"Vzz_1e21_V_per_m2": -26.7, "asymmetry": 0.55}, "Se1": {"Vzz_1e21_V_per_m2": 45.0, "asymmetry": 0.95, "Vzz_axis": "towards a neighbouring Se"}, "Se2": {"Vzz_1e21_V_per_m2": -58.7, "asymmetry": 0.23, "Vzz_axis": "at 88° to its shortest bond (to Se)"}, "Se3": {"Vzz_1e21_V_per_m2": -53.7, "asymmetry": 0.42, "Vzz_axis": "at 88° to its shortest bond (to Se)"}, "Se4": {"Vzz_1e21_V_per_m2": 42.1, "asymmetry": 0.73, "Vzz_axis": "towards a neighbouring Se"}}}, "ground_state": {"method": "r²SCAN+rVV10", "program": "dft", "energy_above_hull_meV_per_atom": 117, "magnetic_order": "none"}, "notes_on_the_results": {"notes": ["By Löwdin's projections, Se1's p orbital along the axis of Vzz holds 1.03 electrons, and the two across it 1.61 each on average; Se2's p orbital along the axis of Vzz holds 1.87 electrons, and the two across it 1.15 each on average; Se3's p orbital along the axis of Vzz holds 1.81 electrons, and the two across it 1.15 each on average. These counts move charge from anions to cations, so they compare only between sites with like neighbours, and to about 0.03 electron. In our tests such counts followed large changes of a gradient, but not always those of about 10%.", "Where the asymmetry is near 1, Vzz's sign and axis say little."]}, "run_times": {"this_property": ["r²SCAN+rVV10 single point with electric field gradients (10 atoms, 120 k-points): 14 s on 16 vCPUs (AMD EPYC).", "r²SCAN+rVV10 single point (10 atoms, 120 k-points): 18 s on 16 vCPUs (AMD EPYC).", "Together these used 8.5 vCPU-minutes."]}}